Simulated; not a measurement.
{"series": "Grain boundaries in W (bcc): twist on (110)", "what_changes": "the twist angle", "about": "These values are gathered from the members' own records, and the series may have further members that aren't given here. A pair of members is compared in the methods that have both. The methods disagree on it if two put it in opposite orders, each by more than any stated margin, and it's otherwise too close to tell if one is within that margin. Signs are counted likewise. A percentage is null where the mean size is within the margin. Agreement between methods doesn't show that they're right.", "quantities": [{"quantity": "the boundary's energy, in J/m²", "methods_and_checks": ["DFT at 0 K in the DFT code, on the lowest form that a search with potentials found, but for any that was set aside. r²SCAN relaxed it, and PBEsol and RPBE are single points, scaled to their own bulk volumes. The parted faces keep the boundary's repeat, with no larger reconstruction, and may keep part of the boundary. This sort missed its lab check, of clean boundaries in metals. The median of three of our higher-energy boundaries stood for a polycrystal. The energies were measured hot, and ours are at 0 K. Works of separation are unchecked."], "members": [{"member": "38.9°, Σ9 (110) twist boundary", "r²SCAN": 1.603, "PBEsol": 1.514, "RPBE": 1.415}, {"member": "50.5°, Σ11 (110) twist boundary", "r²SCAN": 1.447, "PBEsol": 1.359, "RPBE": 1.272}, {"member": "70.5°, Σ3 (110) twist boundary", "r²SCAN": 0.885, "PBEsol": 0.803, "RPBE": 0.76}], "agreement": {"margin": 0.02, "all methods": {"on_each_member's_sign": {"agree": 3, "disagree": 0}, "on_each_pair's_order": {"agree": 3, "disagree": 0}}, "PBEsol against r²SCAN": {"on_each_member's_sign": {"agree": 3, "disagree": 0}, "on_each_pair's_order": {"agree": 3, "disagree": 0}, "mean_difference": -0.0863, "mean_absolute_difference_as_percent_of_the_mean_size": 6.6, "mean_absolute_difference_in_changes_between_members_as_percent_of_their_mean_size": 1.0}, "RPBE against r²SCAN": {"on_each_member's_sign": {"agree": 3, "disagree": 0}, "on_each_pair's_order": {"agree": 3, "disagree": 0}, "mean_difference": -0.163, "mean_absolute_difference_as_percent_of_the_mean_size": 12.4, "mean_absolute_difference_in_changes_between_members_as_percent_of_their_mean_size": 8.8}}}, {"quantity": "the work of separation, in J/m²", "methods_and_checks": ["DFT at 0 K in the DFT code, on the lowest form that a search with potentials found, but for any that was set aside. r²SCAN relaxed it, and PBEsol and RPBE are single points, scaled to their own bulk volumes. The parted faces keep the boundary's repeat, with no larger reconstruction, and may keep part of the boundary. This sort missed its lab check, of clean boundaries in metals. The median of three of our higher-energy boundaries stood for a polycrystal. The energies were measured hot, and ours are at 0 K. Works of separation are unchecked."], "members": [{"member": "38.9°, Σ9 (110) twist boundary", "r²SCAN": 5.46, "PBEsol": 5.64, "RPBE": 4.77}, {"member": "50.5°, Σ11 (110) twist boundary", "r²SCAN": 5.6, "PBEsol": 5.77, "RPBE": 4.9}, {"member": "70.5°, Σ3 (110) twist boundary", "r²SCAN": 6.17, "PBEsol": 6.33, "RPBE": 5.42}], "agreement": {"margin": 0.04, "all methods": {"on_each_member's_sign": {"agree": 3, "disagree": 0}, "on_each_pair's_order": {"agree": 3, "disagree": 0}}, "PBEsol against r²SCAN": {"on_each_member's_sign": {"agree": 3, "disagree": 0}, "on_each_pair's_order": {"agree": 3, "disagree": 0}, "mean_difference": 0.17, "mean_absolute_difference_as_percent_of_the_mean_size": 3.0, "mean_absolute_difference_in_changes_between_members_as_percent_of_their_mean_size": 2.8}, "RPBE against r²SCAN": {"on_each_member's_sign": {"agree": 3, "disagree": 0}, "on_each_pair's_order": {"agree": 3, "disagree": 0}, "mean_difference": -0.713, "mean_absolute_difference_as_percent_of_the_mean_size": 12.4, "mean_absolute_difference_in_changes_between_members_as_percent_of_their_mean_size": 8.5}}}, {"quantity": "the excess volume, in Å³/Å²", "methods_and_checks": ["DFT at 0 K in the DFT code, on the lowest form that a search with potentials found, but for any that was set aside. r²SCAN relaxed it, and PBEsol and RPBE are single points, scaled to their own bulk volumes. The parted faces keep the boundary's repeat, with no larger reconstruction, and may keep part of the boundary. This sort missed its lab check, of clean boundaries in metals. The median of three of our higher-energy boundaries stood for a polycrystal. The energies were measured hot, and ours are at 0 K. Works of separation are unchecked."], "members": [{"member": "38.9°, Σ9 (110) twist boundary", "r²SCAN": 0.16}, {"member": "50.5°, Σ11 (110) twist boundary", "r²SCAN": 0.13}, {"member": "70.5°, Σ3 (110) twist boundary", "r²SCAN": 0.08}]}]}